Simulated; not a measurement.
{"formula": "ZnGe(SO4)3", "space_group": "R3c", "property": "spin–orbit splittings at the band edges", "method": {"name": "r²SCAN with spin–orbit coupling", "program": "dft", "known_error": "In our tests on 11 semiconductors with no atom heavier than tellurium, r²SCAN's split-off energies were typically 5% under the measured ones (in Carrier and Wei, arXiv:cond-mat/0403409), while its gaps are usually too narrow, and its spin splittings have had only one test against measurement (Sakano et al., arXiv:1205.3005)."}, "notes": ["The bands, and so the gap, were made self-consistent with spin–orbit coupling, with no atom moved.", "Coordinates of k are in the reciprocal axes of the conventional cell.", "The remaining notes are on the crystal's structure and ground state.", "The gap in r²SCAN is typically 20 to 30% too narrow, by our tests."], "caution": "The crystal's structure or ground state is in some doubt; see the notes after the results.", "values": {"r²SCAN_gap_without_the_coupling_eV": 3.67, "r²SCAN_gap_with_the_coupling_eV": 3.67, "valence_top_at": "near k = (0, 0, 0.75)", "conduction_bottom_at": "Γ", "valence_spin_splitting_meV": 2, "conduction_spin_splitting_meV": 0, "conduction_spin_splitting_coefficient_α_eV_Å": "under 0.05"}, "structure": {"cell": {"a": 7.963, "c": 23.209}, "sites": [["Zn", "6a", 0, 0, 0.0047], ["Ge", "6a", 0, 0, 0.1988], ["S", "18b", 0.0545, 0.3668, 0.2712], ["O", "18b", 0.0791, 0.2276, 0.5623], ["O", "18b", 0.0938, 0.2137, 0.2485], ["O", "18b", 0.0953, 0.478, 0.6231], ["O", "18b", 0.1925, 0.4379, 0.3225]], "relaxed_in": "r²SCAN", "starting_structure": "a calculated one from the Materials Project"}, "ground_state": {"method": "r²SCAN", "program": "dft", "energy_above_hull_meV_per_atom": 3, "magnetic_order": "none"}, "notes_on_the_results": {"notes": ["Without the coupling, neither edge is a threefold level that lies clear of the other bands, so no split-off energy is given.", "Spins at the valence edge: the band's two branches lie 1.5 meV apart. The edge is a valley away from the k-points at which time reversal makes them meet, so it has no linear coefficient.", "Spins at the conduction edge: the band's two branches lie within 1 meV of each other. Near Γ they have no splitting that is linear in k, or one with a coefficient under 0.05 eV Å.", "The remaining notes are on the crystal's structure and ground state.", "The crystal's relaxation moved far from the starting structure."]}, "run_times": {"this_property": ["r²SCAN+SOC single point with band energies (34 atoms, 25 k-points, with a search for the band edges over many further k-points): 81 s on 16 vCPUs (AMD EPYC)."]}}